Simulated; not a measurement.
{"formula": "SmZnGa", "space_group": "P6_3/mmc", "property": "electric field gradients and quadrupole couplings", "method": {"name": "r²SCAN", "program": "our DFT code", "known_error": "In our tests on 74 crystals, 83 quadrupole couplings of various elements lay typically 10% from the measured ones, and within 25% four times in five, though small ones can be far off."}, "notes": ["The gradients are for atoms at rest. Vzz is the tensor's principal value of largest size. A coupling is the size of eQVzz/h, for the isotope's tabulated quadrupole moment Q (Stone, IAEA, INDC(NDS)-0833, 2021).", "In our tests on five metals of lanthanides with 4f in the core, each relaxed in both codes, our DFT code's and VASP's gradients at atoms other than the lanthanide and Pt differed by up to a quarter, and small ones and their asymmetries by more.", "Any hyperfine field from the 4f moments of Sm is left out.", "The remaining notes are on the crystal's structure and ground state.", "A real form can lie above another if it is made at high pressure or temperature. DFT can also misrank two forms, as r²SCAN puts rutile above anatase, and hcp Co above bcc.", "Sm is calculated as trivalent, with its 4f electrons held in the core, so their moment and levels are left out. Its PAW file is pslibrary's, regenerated with an added f projector that was set by agreement with VASP."], "caution": "Some of these results are doubtful; see the notes after them.", "values": {"sites": {"Sm": {"Vzz_1e21_V_per_m2": null}, "Zn": {"Vzz_1e21_V_per_m2": 7.82, "asymmetry": 0.0, "isotope": "67Zn", "quadrupole_coupling_size_MHz": 23.1, "highest_NQR_line_MHz": 6.92}, "Ga": {"Vzz_1e21_V_per_m2": 3.61, "asymmetry": 0.0, "Vzz_axis": "along c", "isotope": "69Ga", "quadrupole_coupling_size_MHz": 14.9, "highest_NQR_line_MHz": 7.47}}}, "structure": {"cell": {"a": 4.395, "c": 7.563}, "sites": [["Sm", "2a", 0, 0, 0], ["Zn", "2c", "1/3", "2/3", 0.25], ["Ga", "2d", "1/3", "2/3", 0.75]], "relaxed_in": "r²SCAN", "starting_structure": "a calculated one from the Materials Project"}, "ground_state": {"method": "r²SCAN", "program": "our DFT code", "energy_above_hull_meV_per_atom": 23, "magnetic_order_without_4f_moments": "none"}, "notes_on_the_results": {"notes": ["In 10²¹ V/m², Vzz comes out as −2.95 (asymmetry 0.00) at Sm. That isn't given as a value, since the 4f electrons are frozen as a round shell, which leaves out their own gradient.", "By Löwdin's projections, Ga's p orbital along the axis of Vzz holds 0.98 electrons, and the two across it 1.02 each on average. These counts move charge from anions to cations, so they compare only between sites with like neighbours, and to about 0.03 electron. In our tests an imbalance of under 0.2 electron followed the gradient poorly.", "At Zn, a coarser mesh of k-points may change the gradient by up to a quarter, or by 0.04 × 10²¹ V/m² where it is small.", "The remaining notes are on the crystal's structure and ground state.", "The crystal lies 23 meV per atom above another structure of this formula, one built by analogy with a form of ErZnGa, in space group P6_3mc."]}, "run_times": {"this_property": ["Our DFT code, r²SCAN single point with electric field gradients (6 atoms, 3,971 k-points): 8 s on 16 vCPUs (AMD EPYC).", "Our DFT code, r²SCAN single point with electric field gradients (6 atoms, 2,025 k-points): 19 s on 4 vCPUs (AMD EPYC).", "Our DFT code, r²SCAN single point (6 atoms, 847 k-points): 16 s on 4 vCPUs (AMD EPYC).", "Together these used 4.5 vCPU-minutes."]}}